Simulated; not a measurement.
{"formula": "Sr2ZnMoO6", "space_group": "I4/m", "property": "point defect", "of": {"defect": "interstitial H"}, "method": {"name": "r²SCAN supercell at one k-point, searched from several starting structures in PBEsol, corrected for its size, and set against HSE06's band edges", "program": "VASP 6.6.1, with our DFT code for the band edges and the permittivity, and pydefect 0.10.1 for the correction"}, "notes": ["Charges from +1 to −1 were calculated, in a supercell of 60 atoms whose images lie 9.7 Å apart. There, at one mean-value k-point, away from Γ, VASP relaxed twelve defect structures with PBEsol, and then, with r²SCAN, the best at each charge that the defect held. A relaxation stops, often at its first step in the second functional, once it is predicted to gain under 4 meV more in the first or 8 meV in the second, and that gain is counted. One that runs out of steps may have up to 50 meV left. The size correction (after Kumagai and Oba) uses a static permittivity of 30 to 37 by axis.", "Only its likeliest places were calculated, so a lower one may have been missed. Only the nearest neighbours are listed, so longer bonds may be left out. In such a compound of Mo, HSE06's gap may be too wide as well as too narrow, and the levels' depths err with it. The edges' error also passes into the formation energies of charged states, and of those with a shallow or localised carrier.", "The remaining notes are on the crystal's structure and ground state.", "The gap in r²SCAN is typically 20 to 30% too narrow, by our tests."], "caution": "Some of these results are doubtful; see the notes after them.", "structure": {"cell": {"a": 5.562, "c": 8.019}, "sites": [["Sr", "4d", 0, 0.5, 0.25], ["Zn", "2a", 0, 0, 0], ["Mo", "2b", 0, 0, 0.5], ["O", "4e", 0, 0, 0.2607], ["O", "8h", 0.2189, 0.302, 0]], "relaxed_in": "r²SCAN", "starting_structure": "a measured one from the Crystallography Open Database"}, "values": {"host_band_gap_eV": 3.64, "stable_charges": [1, 0], "further_charges_may_be_stable": true, "transition_levels": [{"charges": "+1/0", "above_valence_band_eV": 3.05, "below_conduction_band_eV": 0.59, "kind": "electron localised at the defect"}], "formation_energy_with_fermi_level_at_valence_band_top_eV": {"+1": -1.84, "0": 1.21}, "formation_energy_with_fermi_level_in_mid_gap_eV": -0.02, "growth_for_these_energies": {"favours_the_defect": "most", "chemical_potentials_from_elements_at_0_K_eV": {"H": -0.71}, "in_equilibrium_with": ["H₂ gas at 1000 K and 1 bar"]}, "unpaired_electrons": {"+1": 0, "0": 1}, "capture_of_a_carrier": {"charge_before": 0, "captures": "hole", "zero_phonon_line_eV": 3.05, "relaxation_energy_eV": 0.81, "mean_phonon_energy_meV": 74, "huang_rhys_factor": 11.0, "classical_barrier_to_nonradiative_capture_eV": 1.54, "emission_peak_if_radiative_eV": 2.24, "emission_width_at_300_K_eV": 0.61}}, "ground_state": {"method": "r²SCAN", "program": "our DFT code", "energy_above_hull_meV_per_atom": 3, "magnetic_order": "none"}, "notes_on_the_results": {"notes": ["Aligned by the mean electrostatic potential, HSE06's valence-band top lies 0.89 eV below r²SCAN's, and its conduction-band bottom 0.24 eV above r²SCAN's, whose gap is 2.52 eV with the supercell's settings. Unless it is said below, a deep level stays put while those edges move, so its depth changes by that edge's shift.", "At the level (+1/0) the electron is localised on a single Mo (one with 6 O neighbours). Its energy is taken from the orbital that it fills, in the distorted cell with that orbital empty, since r²SCAN would spread it out, and moves with the conduction-band bottom from r²SCAN to HSE06. It isn't known whether the defect can turn negative, since no starting structure put a second electron into the first one's distortion.", "At a charge of +1, it has 1 O at 0.99 Å. At a charge of 0 the defect has the localised electron. 70% of its orbital is on one Mo, with 23% in all on three O nearby. The Mo's 6 bonds to O, of 1.81 to 2.20 Å, change by between −0.02 and +0.09 Å.", "At a charge of 0 the defect can capture a hole from the valence-band top, which frees 3.05 eV. The atoms then move, by 2.8 amu^½ Å in mass-weighted distance, and give 0.81 eV to phonons, so the emission peaks at 2.24 eV. Of that relaxation, 0.33 eV is the correction for the cell's size, mostly for the ions' polarisation beyond it. The motion and its forces are only those within the cell. By the forces that set off that motion, the phonons' mean energy is 74 meV, and so the Huang–Rhys factor is 11. That makes the band 0.58 eV wide at half its height in the cold, and 0.61 eV at 300 K. The two states' parabolas cross 1.5 eV up, which is the classical barrier to capture without light. Any error in HSE06's gap passes into these energies. Stiff modes rule the phonons' mean energy, so the Huang–Rhys factor is a lower bound. The hole is taken from its band's edge, though by this method it first traps itself in this crystal, by 0.40 eV, which would lower the zero-phonon line by as much. In our tests in GaN, this method's emission peaks were 0.15 to 0.9 eV too low.", "By this method an electron also traps itself in the perfect crystal, by 0.37 eV, so no more than the rest of its depth binds it to the defect.", "With the Fermi level at the valence-band top, the formation energy is 6.16 eV at a charge of −1. By these runs that charge is never stable, and in a larger cell the defect may not keep it.", "H₂ is taken as no richer than at 1000 K and 1 bar, and all else is at 0 K. Steam and hydrogen's other gaseous compounds are counted only as solids at 0 K, so in a crystal that hydrogen reduces easily the true formation energy is higher. With the Fermi level less than 1.84 eV above the valence-band top its energy is below zero, so it would form until it had pushed the Fermi level back."], "on_the_method": {"known_error": "This sort of defect wasn't checked systematically, but donors' levels deeper than 0.1 eV were 0.4 eV from measured ones on average, and anion vacancies' 0.6 eV; formation energies were 0.5 eV off for Schottky and Frenkel pairs, nearly all in halides, and a like calculation of neutral oxygen vacancies was 0.8 eV off."}}, "run_times": {"this_property": ["Our DFT code, r²SCAN single point (10 atoms, 4×4×4 k-mesh): 12 s on 4 vCPUs (AMD EPYC 7R43).", "Our DFT code, HSE06 single point with band energies (10 atoms, 4×4×4 k-mesh, bands at 4 k-points): 35 s on 16 vCPUs (AMD EPYC).", "Our DFT code, r²SCAN single point with band energies (10 atoms, 6×6×6 k-mesh, bands at 4 k-points): 8 s on 4 vCPUs (AMD EPYC).", "Our DFT code, r²SCAN DFPT Γ-point phonons, permittivity and Born charges with their ground state (10 atoms, 5×5×5 k-mesh, further k-points of its own for the field's response): 21 s on 16 vCPUs (AMD EPYC).", "pydefect, finite-size charge corrections, 19 runs: 2 to 4 s each on 4 vCPUs (AMD EPYC), summing to 55 s.", "Its runs, timed or not, include those on the perfect crystal, and any on an element, but not those behind its hull of competing phases."]}}